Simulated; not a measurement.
{"title": "Solution and diffusion of C in amorphous Ta₄N₅", "host": "amorphous Ta₄N₅", "guest": "C", "method": "Plane-wave PAW DFT in VASP 6.6.1, as means over periodic cells of 100 to 120 atoms that learned potentials quenched. The learned potential PET-MAD-S 1.6 mapped the guest's sites and hops. r²SCAN chose among them, and relaxed the lowest site and the highest saddle. PBEsol and RPBE are single points on those structures, scaled to their own volumes of the host, and may themselves prefer others. The searches, relaxations and vibrations used 400 eV, the k-point (¼, ¼, ¼), Gaussian smearing of 0.15 eV and, for most elements, cheaper PAW files. The final single points used 500 eV, a shifted 2×2×2 mesh and smearing of 0.1 eV, extrapolated to none, with the files C_GW_new, N_GW_new, Ta_pv. Atoms were moved without spin. r²SCAN's final run was repeated from starting moments for the glass alone, and for another structure if that or a rough test of its own gained over 0.01 eV. The lower counts, and the other methods have no spin. r²SCAN favours moments, so a few μB in a cell needn't mean that the real glass is magnetic. The potential's own forces on the glass alone were subtracted from it, and we added weak springs against the glass's rearrangements, which it puts too low. Sites and tops were ranked by DFT's single points, less the potential's estimate of their further relaxation, and it also chose the steps of DFT's relaxations. The highest saddle was converged on DFT's forces, has a negative curvature along its mode, and was relaxed to both sides. The energies of the other sites and tops are r²SCAN's single points at structures that the potential relaxed, and so are too high, and can lie over the converged saddle. The chain's neighbours and jumps are all the potential's, and its sample of places is spread evenly over the potential's ranking.", "lab_check": "This sort of case hasn't been checked against measurements. For H in metallic glasses, the same calculation mostly gave barriers that were too high, by 30 to 80%, and too low a D.", "known_errors": "Six cells with H, O or F were repeated in r²SCAN in four ways: on a 3×3×3 mesh, at 600 eV with more exact PAW files, relaxed on the final settings, and in a second program (our DFT code). The activation energy of diffusion moved by at most 0.08 eV or 6%, and the solution energy by at most 0.03 eV or 14% for H, and 0.11 eV or 3% for O and F. The search can err by more. A harder map, from another seed, changed neither energy in three cells with H. In six with O or F it left the solution energy alone, and changed the activation energy by −7 to +3%, or once by −13% through a fall of the glass's own. In three with Cl it moved the solution energy by −0.9 to +0.2 eV (up to 70%), and the activation energy by −8 to +39%. Relaxing four more sites in DFT gave a lower total energy in 2 of 12 cells with O or F, by 8 and 24% of the activation energy, perhaps through falls of the glass's own. No other guest had these tests. They came before a further search, with the guest in each host atom's place, which a cell names if it had it. Between the cells of one glass, the activation energy of diffusion has a standard deviation of about 15%. The solution energy's is 0.06 eV for H in alloys and 0.2 eV in nitrides and carbides (of a typical 0.4 eV), 0.2 to 0.3 eV for N, O and F (about 10%), 0.3 to 0.4 eV for B, C and Cl (35 to 50%), and 0.2, 0.45 and 0.7 eV for He, S and Ar (about 20%). Br's is 0.7 eV, as large as its typical value. A smaller difference between two hosts may be chance.", "the_host": {"cells": "3 periodic cells with no surface, chosen from four or five for a low energy and no strong Bragg peak, though so small a cell can be partly ordered or demixed. Learned potentials quenched them from the melt (NEP89, under 1 GPa, at about 600 K/ps), with springs to keep hot anions from pairing. The learned PET-MAD-S 1.6 annealed each briefly and kept whichever of 330 or more local disturbances, swaps of unlike atoms among them, lowered it, and r²SCAN relaxed it to about zero stress, in our DFT code, which also gave its density and modulus. Such a glass can still settle further, and a deposited film can be more porous, less pure or crystalline.", "atoms_in_a_cell": {"N": 65, "Ta": 52}, "density_g_cm3": 12.26, "rough_bulk_modulus_GPa": 240.0}, "definitions": "The guest is one added, neutral atom in a cell of fixed size. No atom is taken out, so a slow reaction with the film could end lower. Its solution energy is that of the lowest site found, over the glass and one atom's share of diamond, in the same method. The activation energy of permeation is that of the highest saddle on the lowest chain of hops found that repeats without end, in whichever direction is easiest, from the same zero, and can be negative. That of diffusion is the difference of the two. Both are for a dilute guest that has found the lowest site, with no pores, surfaces or other guests, and none of the three includes vibrations. A chain restores the glass once in each period, so any easier way that leaves it changed, as by trading places with its atoms, is missed. Sites at which the potential shows that the glass has had a fall of its own aren't used. Where DFT still finds that the glass's moves at the site or the saddle lower it without the guest, that energy counts from the lower glass. The guest's own damage can hide such a fall, and none is taken out of the total energies of the chain and the other places. Vibrations are the guest's own, harmonic, with the host held, and at the saddle the two highest count. All three can be real there, since the unstable mode also moves the host. A zero-point term is to be added to its energy. D can be off by several orders of magnitude, and by most when cold. It's the chain's mean squared jump times the quantum harmonic rate from the lowest site over the highest saddle, with no tunnelling, no other sites filled and no other saddles. Its mean over the cells is geometric. A partial volume comes from the rise in pressure and the host's rough bulk modulus, and so does the estimated change at a relaxed volume, which isn't included in any value. Neighbours are at most 15% farther than the nearest atom, or 28% once each distance is divided by the sum of the two covalent radii. atoms_near gives the x, y and z from the guest, in Å, of the atoms within 3.4 Å. Charges are Bader's.", "means_over_the_cells": {"solution_energy_eV": {"r²SCAN": -0.68, "PBEsol": -0.48, "RPBE": -0.6}, "activation_energy_of_permeation_eV": {"r²SCAN": 3.51, "PBEsol": 3.32, "RPBE": 3.29}, "activation_energy_of_diffusion_eV": {"r²SCAN": 4.18, "PBEsol": 3.8, "RPBE": 3.9}, "zero-point_terms_eV": {"r²SCAN": {"activation_energy_of_diffusion": -0.02}}, "log10_of_D_in_m²_per_s": {"25 °C": {"r²SCAN": -77.4, "PBEsol": -70.9, "RPBE": -72.6, "spread": 6.5}, "100 °C": {"r²SCAN": -63.2, "PBEsol": -58.0, "RPBE": -59.3, "spread": 5.2}, "400 °C": {"r²SCAN": -38.0, "PBEsol": -35.2, "RPBE": -35.9, "spread": 2.9}}}, "methods_agree_on_the_sign_of": {"solution_energy": true, "activation_energy_of_permeation": true}, "methods'_spread_as_a_%_of_the_activation_energy_of_diffusion": 9, "by_cell": {"cell 1": {"search": "On the potential, 220 starts, 100 shakes of the lower sites and 781 rough paths gave sites at 172 places over 1 Å apart, and 79 saddles. No saddles were found to join 30 of the paths that were refined, which count by their highest points. In its further search for the lowest site, 1610 starts had the guest in a host atom's place, and that atom in a hole beside it.", "solution_energy_eV": {"r²SCAN": -0.58, "PBEsol": -0.29, "RPBE": -0.49}, "activation_energy_of_permeation_eV": {"r²SCAN": 3.57, "PBEsol": 3.52, "RPBE": 3.42}, "activation_energy_of_diffusion_eV": {"r²SCAN": 4.15, "PBEsol": 3.81, "RPBE": 3.91}, "r²SCAN": {"lowest_site": {"neighbours_Å": "Ta 2.11, Ta 2.19, Ta 2.19, Ta 2.27, Ta 2.27", "charge_e": -1.77, "cell's_moment_μB": {"with_the_guest": 0.0, "glass_alone": 0.0}, "wavenumbers_per_cm": "438, 580, 677", "partial_volume_Å³": 9.5, "estimated_change_at_a_relaxed_volume_eV": -0.1, "host's_largest_move_Å": "N 2.91", "without_the_guest": "the glass relaxes to another state, at +0.97 eV on the searches' settings", "atoms_near": "Ta 0.10 -1.84 -1.03; Ta 0.35 1.24 1.77; Ta -1.63 1.40 -0.45; Ta 1.45 0.84 -1.52; Ta 1.68 -1.02 1.12; N 1.58 -1.03 -2.24; N 0.51 -0.80 2.84; N -2.86 0.36 0.87; N -1.14 2.61 1.06; N 0.26 2.53 -1.76; N -1.86 -2.10 -1.48; N 2.17 -2.53 -0.23; Ta -0.38 -2.60 2.09; N -2.12 -1.70 1.98; N -1.83 1.40 -2.49"}, "highest_saddle": {"neighbours_Å": "N 1.50, Ta 2.02, Ta 2.06, Ta 2.37", "charge_e": -0.85, "cell's_moment_μB": {"with_the_guest": 0.0, "glass_alone": 0.0}, "wavenumbers_per_cm": "298, 584, 928", "partial_volume_Å³": 5.6, "estimated_change_at_a_relaxed_volume_eV": -0.04, "host's_largest_move_Å": "N 0.85", "without_the_guest": "the glass relaxes to another state, at +0.21 eV on the searches' settings", "atoms_near": "N 1.42 -0.34 -0.34; Ta 0.07 1.92 -0.64; Ta 0.45 -1.93 0.58; Ta -0.23 0.94 2.16; N -0.18 0.88 -2.48; N -1.73 -2.00 0.53; N 0.34 -1.15 2.47; Ta -1.86 -1.46 -1.42; N -1.17 2.43 0.92; N -0.08 -2.37 -1.70; Ta 2.32 0.03 1.79; Ta 1.11 -0.87 -2.74; N 1.96 2.46 -0.66"}, "total_energies_over_the_lowest_site's_on_the_searches'_settings_eV": {"an_even_sample_of_the_places": [["1 N, 5 Ta", 2.7], ["1 N, 4 Ta", 2.82], ["1 N, 3 Ta", 2.92], ["1 N, 4 Ta", 2.98], ["1 N, 4 Ta", 3.49], ["1 N, 5 Ta", 3.77], ["1 N, 4 Ta", 3.61], ["1 N, 4 Ta", 4.47], ["1 N, 4 Ta", 4.42], ["2 N, 3 Ta", 4.81]], "one_period_of_the_chain": [{"from": "1 N, 4 Ta", "site_eV": 4.49, "jump_Å": 1.2, "through": "1 N, 3 Ta", "converged_saddle_eV": 4.07}, {"from": "1 N, 4 Ta", "site_eV": 3.24, "jump_Å": 0.5, "through": "1 N, 4 Ta", "top_eV": 3.33}, {"from": "1 N, 5 Ta", "site_eV": 3.1, "jump_Å": 2.4, "through": "1 N, 4 Ta", "top_eV": 4.18}, {"from": "5 Ta", "site_eV": 1.0, "jump_Å": 1.0, "through": "4 Ta", "top_eV": 1.91}, {"from": "5 Ta", "site_eV": 1.83, "jump_Å": 2.6, "through": "4 Ta", "rough_path's_top_eV": 2.9}, {"from": "5 Ta", "site_eV": 2.14, "jump_Å": 1.7, "through": "4 Ta", "top_eV": 2.32}, {"from": "4 Ta", "site_eV": 1.34, "jump_Å": 0.4, "through": "1 N, 4 Ta", "top_eV": 2.64}, {"from": "1 N, 4 Ta", "site_eV": 2.6, "jump_Å": 1.6, "through": "1 N, 3 Ta", "top_eV": 3.49}, {"from": "1 N, 5 Ta", "site_eV": 3.02, "jump_Å": 1.1, "through": "1 N, 3 Ta", "top_eV": 3.3}, {"from": "2 N, 3 Ta", "site_eV": 2.35, "jump_Å": 1.1, "through": "1 N, 3 Ta", "top_eV": 3.03}, {"from": "1 N, 4 Ta", "site_eV": 2.82, "jump_Å": 1.1, "through": "1 N, 4 Ta", "top_eV": 3.13}, {"from": "1 N, 4 Ta", "site_eV": 2.79, "jump_Å": 1.1, "through": "2 N, 4 Ta", "top_eV": 3.63}, {"from": "1 N, 4 Ta", "site_eV": 2.63, "jump_Å": 0.7, "through": "1 N, 3 Ta", "top_eV": 3.47}, {"from": "2 N, 3 Ta", "site_eV": 3.05, "jump_Å": 0.6, "through": "1 N, 3 Ta", "top_eV": 3.57}, {"from": "1 N, 3 Ta", "site_eV": 3.1, "jump_Å": 2.0, "through": "1 N, 3 Ta", "top_eV": 3.87}, {"from": "1 N, 3 Ta", "site_eV": 3.9, "jump_Å": 1.0, "through": "1 N, 3 Ta", "top_eV": 4.01}, {"from": "2 N, 2 Ta", "site_eV": 2.79, "jump_Å": 0.6, "through": "1 N, 4 Ta", "top_eV": 3.45}, {"from": "1 N, 3 Ta", "site_eV": 3.05, "jump_Å": 2.2, "through": "1 N, 3 Ta", "top_eV": 4.04}, {"from": "1 N, 2 Ta", "site_eV": 2.51, "jump_Å": 0.7, "through": "1 N, 3 Ta", "top_eV": 3.13}, {"from": "1 N, 3 Ta", "site_eV": 3.13, "jump_Å": 0.8, "through": "1 N, 2 Ta", "top_eV": 3.48}, {"from": "1 N, 2 Ta", "site_eV": 3.6, "jump_Å": 2.9, "through": "2 N, 3 Ta", "rough_path's_top_eV": 4.22}, {"from": "1 N, 3 Ta", "site_eV": 2.87, "jump_Å": 0.6, "through": "1 N, 3 Ta", "top_eV": 2.99}, {"from": "1 N, 4 Ta", "site_eV": 2.98, "jump_Å": 1.8, "through": "1 N, 3 Ta", "rough_path's_top_eV": 3.49}, {"from": "1 N, 5 Ta", "site_eV": 3.05, "jump_Å": 0.9, "through": "1 N, 4 Ta", "converged_saddle_eV": 3.95}]}}}, "cell 2": {"search": "On the potential, 220 starts, 100 shakes of the lower sites and 787 rough paths gave sites at 164 places over 1 Å apart, and 114 saddles. No saddles were found to join 36 of the paths that were refined, which count by their highest points. In its further search for the lowest site, 1584 starts had the guest in a host atom's place, and that atom in a hole beside it.", "solution_energy_eV": {"r²SCAN": -0.57, "PBEsol": -0.35, "RPBE": -0.48}, "activation_energy_of_permeation_eV": {"r²SCAN": 3.15, "PBEsol": 2.91, "RPBE": 2.94}, "activation_energy_of_diffusion_eV": {"r²SCAN": 3.71, "PBEsol": 3.25, "RPBE": 3.42}, "r²SCAN": {"lowest_site": {"neighbours_Å": "Ta 2.11, Ta 2.18, Ta 2.22, Ta 2.24, Ta 2.26", "charge_e": -1.83, "cell's_moment_μB": {"with_the_guest": 0.0, "glass_alone": 0.0}, "wavenumbers_per_cm": "457, 593, 694", "partial_volume_Å³": 6.3, "estimated_change_at_a_relaxed_volume_eV": -0.05, "host's_largest_move_Å": "N 2.41", "without_the_guest": "the glass relaxes to another state, at +0.74 eV on the searches' settings", "atoms_near": "Ta 1.77 0.99 0.60; Ta -0.06 0.51 -2.12; Ta -0.52 -2.08 -0.60; Ta -0.58 -0.79 2.01; Ta -1.29 1.83 0.35; N 0.44 2.00 1.70; N -2.15 -1.74 0.85; N 0.48 -1.54 -2.48; N -1.85 0.95 2.15; N -1.20 2.17 -1.92; N -3.03 0.85 -0.23; N 1.74 2.60 -0.56; N 1.34 -2.97 -0.36; Ta 2.40 -1.54 -1.68; N 3.29 -0.19 -0.30"}, "highest_saddle": {"neighbours_Å": "N 1.44, Ta 2.03, Ta 2.16, Ta 2.26, Ta 2.44", "charge_e": -0.86, "cell's_moment_μB": {"with_the_guest": 0.0, "glass_alone": 0.0}, "wavenumbers_per_cm": "242, 610, 944", "partial_volume_Å³": 5.1, "estimated_change_at_a_relaxed_volume_eV": -0.04, "host's_largest_move_Å": "N 0.70", "without_the_guest": "the glass relaxes back", "atoms_near": "N -1.16 0.33 0.79; Ta -0.27 -0.84 -1.83; Ta 0.44 1.00 1.87; Ta -1.08 1.79 -0.85; Ta 2.42 0.13 -0.25; N 1.48 -1.91 -1.16; Ta 1.10 -2.34 0.76; N 1.96 -0.76 1.78; N -2.14 0.25 -1.77; Ta -1.64 -1.37 1.94; N -0.26 2.77 0.85; N 2.42 1.78 0.97; N -0.83 -2.99 0.92; Ta 1.46 1.47 -2.69"}, "total_energies_over_the_lowest_site's_on_the_searches'_settings_eV": {"an_even_sample_of_the_places": [["1 N, 3 Ta", 1.98], ["1 N, 4 Ta", 2.57], ["1 N, 4 Ta", 2.9], ["1 N, 4 Ta", 3.15], ["1 N, 4 Ta", 3.4], ["2 N, 3 Ta", 3.7], ["1 N, 4 Ta", 3.43], ["2 N, 3 Ta", 4.4], ["1 N, 4 Ta", 4.39], ["2 N, 3 Ta", 5.19]], "one_period_of_the_chain": [{"from": "1 N, 4 Ta", "site_eV": 2.47, "jump_Å": 2.1, "through": "1 N, 4 Ta", "converged_saddle_eV": 3.59}, {"from": "1 N, 5 Ta", "site_eV": 2.79, "jump_Å": 0.4, "through": "1 N, 5 Ta", "top_eV": 2.74}, {"from": "6 Ta", "site_eV": 1.61, "jump_Å": 2.4, "through": "3 Ta", "rough_path's_top_eV": 3.8}, {"from": "5 Ta", "site_eV": 2.7, "jump_Å": 0.9, "through": "1 N, 5 Ta", "top_eV": 3.74}, {"from": "1 N, 6 Ta", "site_eV": 3.16, "jump_Å": 0.1, "through": "1 N, 6 Ta", "top_eV": 3.19}, {"from": "1 N, 6 Ta", "site_eV": 3.24, "jump_Å": 0.2, "through": "1 N, 6 Ta", "top_eV": 3.56}, {"from": "1 N, 6 Ta", "site_eV": 3.39, "jump_Å": 1.3, "through": "2 N, 3 Ta", "rough_path's_top_eV": 3.89}, {"from": "1 N, 3 Ta", "site_eV": 3.34, "jump_Å": 1.1, "through": "1 N, 2 Ta", "converged_saddle_eV": 3.58}, {"from": "2 N, 2 Ta", "site_eV": 3.27, "jump_Å": 0.7, "through": "1 N, 3 Ta", "top_eV": 3.77}, {"from": "1 N, 3 Ta", "site_eV": 3.62, "jump_Å": 0.1, "through": "1 N, 3 Ta", "top_eV": 3.65}, {"from": "1 N, 3 Ta", "site_eV": 3.57, "jump_Å": 0.4, "through": "1 N, 3 Ta", "top_eV": 3.81}, {"from": "1 N, 4 Ta", "site_eV": 3.64, "jump_Å": 0.7, "through": "1 N, 4 Ta", "top_eV": 3.62}, {"from": "1 N, 4 Ta", "site_eV": 3.02, "jump_Å": 1.4, "through": "1 N, 2 Ta", "top_eV": 3.12}, {"from": "1 N, 4 Ta", "site_eV": 2.3, "jump_Å": 0.8, "through": "1 N, 4 Ta", "rough_path's_top_eV": 2.99}, {"from": "3 N, 5 Ta", "site_eV": 2.34, "jump_Å": 1.1, "through": "1 N, 5 Ta", "top_eV": 2.9}, {"from": "1 N, 3 Ta", "site_eV": 1.98, "jump_Å": 2.6, "through": "2 N, 3 Ta", "rough_path's_top_eV": 3.78}, {"from": "1 N, 4 Ta", "site_eV": 2.38, "jump_Å": 0.9, "through": "1 N, 3 Ta", "top_eV": 2.64}, {"from": "1 N, 4 Ta", "site_eV": 1.89, "jump_Å": 0.4, "through": "1 N, 3 Ta", "top_eV": 2.29}, {"from": "1 N, 3 Ta", "site_eV": 2.44, "jump_Å": 0.4, "through": "1 N, 3 Ta", "top_eV": 2.42}, {"from": "1 N, 3 Ta", "site_eV": 2.33, "jump_Å": 0.8, "through": "1 N, 3 Ta", "top_eV": 2.77}, {"from": "1 N, 3 Ta", "site_eV": 2.81, "jump_Å": 0.9, "through": "1 N, 3 Ta", "rough_path's_top_eV": 3.28}, {"from": "1 N, 3 Ta", "site_eV": 2.77, "jump_Å": 0.8, "through": "1 N, 3 Ta", "top_eV": 2.88}, {"from": "1 N, 4 Ta", "site_eV": 2.2, "jump_Å": 0.9, "through": "1 N, 5 Ta", "top_eV": 3.35}, {"from": "1 N, 5 Ta", "site_eV": 3.3, "jump_Å": 0.2, "through": "1 N, 6 Ta", "top_eV": 3.88}, {"from": "1 N, 6 Ta", "site_eV": 3.82, "jump_Å": 0.4, "through": "1 N, 5 Ta", "converged_saddle_eV": 3.36}, {"from": "1 N, 5 Ta", "site_eV": 3.68, "jump_Å": 1.4, "through": "1 N, 5 Ta", "converged_saddle_eV": 3.53}]}}}, "cell 3": {"search": "On the potential, 220 starts, 100 shakes of the lower sites and 770 rough paths gave sites at 163 places over 1 Å apart, and 40 saddles. No saddles were found to join 20 of the paths that were refined, which count by their highest points. In its further search for the lowest site, 1578 starts had the guest in a host atom's place, and that atom in a hole beside it.", "solution_energy_eV": {"r²SCAN": -0.88, "PBEsol": -0.81, "RPBE": -0.84}, "activation_energy_of_permeation_eV": {"r²SCAN": 3.8, "PBEsol": 3.52, "RPBE": 3.51}, "activation_energy_of_diffusion_eV": {"r²SCAN": 4.68, "PBEsol": 4.33, "RPBE": 4.35}, "r²SCAN": {"lowest_site": {"neighbours_Å": "Ta 2.09, Ta 2.16, Ta 2.16, Ta 2.19, Ta 2.19, Ta 2.23", "charge_e": -1.85, "cell's_moment_μB": {"with_the_guest": 0.0, "glass_alone": 0.0}, "wavenumbers_per_cm": "668, 729, 749", "partial_volume_Å³": 5.4, "estimated_change_at_a_relaxed_volume_eV": -0.04, "host's_largest_move_Å": "N 2.97", "without_the_guest": "the glass relaxes to another state, at +0.26 eV on the searches' settings", "atoms_near": "Ta 1.76 -0.28 1.09; Ta -1.81 0.06 -1.16; Ta -1.34 -0.40 1.65; Ta 1.14 0.49 -1.80; Ta 0.13 -2.06 -0.74; Ta 0.11 2.20 0.32; N -0.37 -0.82 -2.34; N -1.05 1.72 1.99; N -0.83 -2.46 1.15; N 0.54 -0.62 2.77; N 1.82 1.76 1.56; N 2.94 -0.07 -0.48; N 1.88 -2.30 0.50"}, "highest_saddle": {"neighbours_Å": "N 1.45, Ta 2.09, Ta 2.22, Ta 2.25, Ta 2.33", "charge_e": -0.73, "cell's_moment_μB": {"with_the_guest": 0.0, "glass_alone": 0.0}, "wavenumbers_per_cm": "259, 665, 832", "partial_volume_Å³": 7.5, "estimated_change_at_a_relaxed_volume_eV": -0.06, "host's_largest_move_Å": "Ta 0.29", "without_the_guest": "the glass relaxes back", "atoms_near": "N 1.34 -0.30 -0.44; Ta 0.87 -1.09 1.56; Ta 1.41 1.67 0.39; Ta -0.87 0.11 -2.07; Ta -1.67 1.62 -0.10; N -2.32 -0.42 -0.54; N 0.23 1.89 -1.57; N -0.71 -2.49 0.79; Ta -2.16 -1.13 1.35; N -0.32 2.65 1.24; N -0.71 -0.66 2.88; Ta -0.96 1.46 2.68; Ta 2.10 0.92 -2.23"}, "total_energies_over_the_lowest_site's_on_the_searches'_settings_eV": {"an_even_sample_of_the_places": [["1 N, 6 Ta", 1.45], ["1 N, 4 Ta", 3.65], ["1 N, 5 Ta", 2.97], ["5 Ta", 4.04], ["1 N, 4 Ta", 3.97], ["1 N, 4 Ta", 4.27], ["1 N, 5 Ta", 4.13], ["1 N, 4 Ta", 4.53], ["2 N, 3 Ta", 4.89], ["2 N, 2 Ta", 6.24]], "one_period_of_the_chain": [{"from": "1 N, 4 Ta", "site_eV": 4.74, "jump_Å": 1.2, "through": "1 N, 4 Ta", "converged_saddle_eV": 4.58}, {"from": "1 N, 3 Ta", "site_eV": 3.81, "jump_Å": 0.0, "through": "1 N, 4 Ta", "top_eV": 3.91}, {"from": "1 N, 3 Ta", "site_eV": 3.99, "jump_Å": 0.7, "through": "1 N, 4 Ta", "top_eV": 3.94}, {"from": "1 N, 4 Ta", "site_eV": 3.65, "jump_Å": 1.5, "through": "1 N, 3 Ta", "top_eV": 4.05}, {"from": "1 N, 4 Ta", "site_eV": 3.49, "jump_Å": 1.6, "through": "4 Ta", "rough_path's_top_eV": 3.53}, {"from": "1 N, 5 Ta", "site_eV": 1.98, "jump_Å": 0.0, "through": "1 N, 5 Ta", "top_eV": 2.07}, {"from": "5 Ta", "site_eV": 1.73, "jump_Å": 1.9, "through": "1 N, 3 Ta", "rough_path's_top_eV": 3.19}, {"from": "1 N, 5 Ta", "site_eV": 2.75, "jump_Å": 0.1, "through": "1 N, 5 Ta", "top_eV": 2.99}, {"from": "1 N, 5 Ta", "site_eV": 2.52, "jump_Å": 1.0, "through": "1 N, 4 Ta", "top_eV": 2.73}, {"from": "1 N, 3 Ta", "site_eV": 2.61, "jump_Å": 0.5, "through": "1 N, 3 Ta", "top_eV": 2.94}, {"from": "1 N, 4 Ta", "site_eV": 1.89, "jump_Å": 2.6, "through": "2 N, 3 Ta", "top_eV": 4.41}, {"from": "1 N, 5 Ta", "site_eV": 2.53, "jump_Å": 0.3, "through": "1 N, 4 Ta", "top_eV": 3.98}, {"from": "1 N, 4 Ta", "site_eV": 3.7, "jump_Å": 1.1, "saddle": "none on the potential"}, {"from": "1 N, 4 Ta", "site_eV": 2.24, "jump_Å": 2.1, "through": "3 Ta", "top_eV": 4.57}, {"from": "5 Ta", "site_eV": 3.46, "jump_Å": 0.1, "through": "5 Ta", "top_eV": 3.55}, {"from": "6 Ta", "site_eV": 3.23, "jump_Å": 0.8, "through": "1 N, 6 Ta", "top_eV": 4.84}]}}}}, "doubts": ["Some of these results are doubtful; see the notes after them."], "notes_on_the_results": {"doubts": ["In cell 1, at the lowest site one of the host's N atoms has moved 2.9 Å, to another place. The search can miss lower sites of that sort, and the way to this one wasn't calculated.", "In cell 2, the guest at another site set off a fall of the glass's own, of 0.64 eV in r²SCAN on the searches' settings, so this cell isn't fully settled. Counted from that lower glass, the site was less deep. That glass's own saddles weren't calculated, so the activation energies are unsure by about as much as the fall.", "In cell 2, at the lowest site one of the host's N atoms has moved 2.4 Å, to another place. The search can miss lower sites of that sort, and the way to this one wasn't calculated.", "In cell 3, at the lowest site one of the host's N atoms has moved 3.0 Å, to another place. The search can miss lower sites of that sort, and the way to this one wasn't calculated."]}, "run_times": ["r²SCAN relaxation of the glass alone, in VASP, 3 runs (117 atoms): 453 to 681 s each on 16 vCPUs (AMD EPYC, Intel Xeon).", "a map of the guest's sites and hops on the learned potential PET-MAD-S 1.6, 3 runs (118 atoms): 6,181 to 8,427 s each on 32 vCPUs (AMD EPYC, Intel Xeon).", "r²SCAN single points, relaxations and vibrations at the guest's sites, in VASP, 6 runs (118 atoms): 747 to 2,880 s each on 32 vCPUs (AMD EPYC).", "final r²SCAN single point without spin, in VASP, 13 runs (117 to 118 atoms): 679 to 1,419 s each on 32 vCPUs (AMD EPYC, Intel Xeon).", "final r²SCAN single point with spin, in VASP, 3 runs (117 atoms): 1,944 to 2,200 s each on 32 vCPUs (AMD EPYC, Intel Xeon).", "r²SCAN single points with and without spin, in VASP, 10 runs (117 to 118 atoms): 375 to 697 s each on 16 vCPUs (AMD EPYC, Intel Xeon).", "final PBEsol single point without spin, in VASP, 13 runs (117 to 118 atoms): 339 to 668 s each on 32 vCPUs (AMD EPYC, Intel Xeon).", "final RPBE single point without spin, in VASP, 13 runs (117 to 118 atoms): 318 to 584 s each on 32 vCPUs (AMD EPYC).", "r²SCAN relaxation of the glass with its guest taken out, in VASP, 17 runs (117 atoms): 450 to 2,055 s each on 16 vCPUs (AMD EPYC, Intel Xeon).", "r²SCAN single points, saddles and vibrations along the guest's chains of hops, in VASP, 3 runs (118 atoms): 4,897 to 16,364 s each on 32 vCPUs (AMD EPYC, Intel Xeon).", "the guest in the host's atoms' places, on the learned potential PET-MAD-S 1.6, 3 runs (118 atoms): 1,791 to 2,434 s each on 32 vCPUs (AMD EPYC, Intel Xeon).", "r²SCAN single points of the guest's gas or crystal, in VASP (2 atoms): 66 s on 16 vCPUs (AMD EPYC).", "PBEsol single points of the guest's gas or crystal, in VASP (2 atoms): 42 s on 16 vCPUs (AMD EPYC).", "RPBE single points of the guest's gas or crystal, in VASP (2 atoms): 51 s on 16 vCPUs (AMD EPYC)."]}